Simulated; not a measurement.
{"formula": "SrPb3Se4", "space_group": "I4/mmm", "property": "effective masses", "method": {"name": "r²SCAN+rVV10 without spin–orbit coupling or phonons, as the bare bands' conductivity masses, averaged over each edge's carriers at 300 K", "program": "The DFT code and BoltzTraP2 26.3.1", "known_error": "In our tests on two lead chalcogenides, of whose gaps spin–orbit coupling takes much, masses without it were about four times the measured ones or more."}, "notes": ["A carrier's mass is the harmonic mean over directions.", "The distance to the next band is the least at one k-point, among the states within 0.1 eV of the edge.", "Coordinates of k are in the reciprocal axes of the conventional cell.", "The remaining notes are on the crystal's structure and ground state.", "The ground state's two gaps alone don't show whether spin–orbit coupling has inverted the bands.", "Without spin–orbit coupling, the gap in r²SCAN+rVV10 of a compound of Pb, Bi or Po can be far wider than the real one, as it is in PbTe and Bi₂Te₃.", "With spin–orbit coupling a gap in r²SCAN+rVV10 is usually too narrow, unless the bands are inverted, so it needn't be nearer the real one than the gap without."], "caution": "Some of these results are doubtful; see the notes after them.", "structure": {"cell": {"a": 6.166, "c": 12.347}, "sites": [["Sr", "2a", 0, 0, 0], ["Pb", "2b", 0, 0, 0.5], ["Pb", "4d", 0, 0.5, 0.25], ["Se", "4c", 0, 0.5, 0], ["Se", "4e", 0, 0, 0.2509]], "relaxed_in": "r²SCAN+rVV10", "starting_structure": "a guess, made by putting other elements into another crystal's structure, and relaxing or resizing it with learned potentials"}, "values": {"electron_mass_mₑ": 0.18, "electron_masses_by_direction_mₑ": {"in the ab plane": 0.13, "along c": 0.57}, "electron_density_of_states_mass_mₑ": 0.33, "effective_density_of_conduction_states_at_300_K_per_cm3": 4.8e+18, "conduction_bottom_at": "zone-boundary point k = (0.5, 0.5, 0)", "distance_to_the_next_conduction_band_eV": 0.06, "hole_mass_mₑ": 0.17, "hole_masses_by_direction_mₑ": {"in the ab plane": 0.16, "along c": 0.19}, "hole_density_of_states_mass_mₑ": 0.25, "effective_density_of_valence_states_at_300_K_per_cm3": 3.1e+18, "valence_top_at": "zone-boundary point k = (0.5, 0.5, 0)", "distance_to_the_next_valence_band_eV": 0.25}, "ground_state": {"method": "r²SCAN+rVV10", "program": "dft", "energy_above_hull_meV_per_atom": 2, "magnetic_order": "none"}, "notes_on_the_results": {"notes": ["Spin–orbit coupling, which is left out, takes much of HSE06's gap, so the real masses may be far from these, and even several times lighter.", "Spin–orbit coupling may invert these bands, which would make these masses false."]}, "run_times": {"this_property": ["r²SCAN+rVV10 single point with band energies (8 atoms, 5×5×5 k-mesh, bands at 30 k-points): 23 s on 4 vCPUs (Intel Xeon).", "r²SCAN+rVV10 single point with band energies, 5 runs (8 atoms, 5×5×5 k-mesh): from 11 s (bands at 176 k-points) to 17 s (bands at 320 k-points) on 16 vCPUs (Intel Xeon), summing to 69 s.", "BoltzTraP2, band interpolation and Boltzmann transport (8 atoms, 5 bands, 515 irreducible k-points): 12 s on 4 vCPUs (Intel Xeon).", "Together these used 21 vCPU-minutes."]}}